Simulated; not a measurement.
{"series": "A metal's adatom takes a ligand from the terrace and desorbs (the metal and its face: Ru on Ru(0001); the element that it takes: Cl; the atoms of that element that it already has: 2; the atoms of that element on the cell's terrace: 6)", "what_changes": "its other ligands, which are O atoms", "about": "These values are gathered from the members' own records, and the series may have further members that aren't given here. A pair of members is compared in the methods that have both. The methods disagree on it if two put it in opposite orders, each by more than any stated margin, and it's otherwise too close to tell if one is within that margin. Signs are counted likewise. A percentage is null where the mean size is within the margin. Agreement between methods doesn't show that they're right.", "quantities": [{"quantity": "the barrier to the ligand's uptake, from the lowest earlier minimum, in eV", "methods_and_checks": ["Plane-wave PAW DFT on slabs in the DFT code, with no zero-point terms. A learned potential proposed the structures, r²SCAN+rVV10 converged them, and any other method is a single point on those. This sort of step hasn't been checked against measurements. In a related check of 14 measured bonds of H, O, Cl and I atoms to metals, r²SCAN+rVV10 overbound by a mean 12% (28% in the four with a halogen), where RPBE erred by 5%. RPBE has no dispersion term, so can put a state that dispersion binds, as it does a large adsorbed molecule, far too high. The methods' agreement is therefore also counted without it. Each member's path starts from just one arrangement. So a difference of several tenths of an eV, or as much as a barrier itself, may only reflect the side from which the ligand comes, or a missed path."], "members": [{"member": "0", "note": "Its own record lists a doubt. At the barrier's saddle another adsorbed Cl moves most. Its path ends 0.26 eV above the lowest adsorbed product found.", "r²SCAN+rVV10": 0.11, "rev-vdW-DF2": 0.1, "RPBE": 0.14}, {"member": "1", "note": "Its own record lists a doubt. Its saddle is very loose, or another motion's. It counts from a form of the surface 0.11 eV below the prepared one. One of its adsorbed product's ligands still sits in a hollow of the terrace. At the barrier's saddle another adsorbed Cl moves most. Its path ends 0.36 eV above the lowest adsorbed product found. The new bond forms over another saddle than the barrier's, which r²SCAN+rVV10 puts at +0.24 eV from the surface before the step.", "r²SCAN+rVV10": 0.24, "rev-vdW-DF2": 0.23, "RPBE": 0.21}], "agreement": {"margin": 0.03, "all methods but RPBE": {"on_each_member's_sign": {"agree": 2, "disagree": 0}, "on_each_pair's_order": {"agree": 1, "disagree": 0}}, "all methods": {"on_each_member's_sign": {"agree": 2, "disagree": 0}, "on_each_pair's_order": {"agree": 1, "disagree": 0}}, "rev-vdW-DF2 against r²SCAN+rVV10": {"on_each_member's_sign": {"agree": 2, "disagree": 0}, "on_each_pair's_order": {"agree": 1, "disagree": 0}, "mean_difference": -0.01, "mean_absolute_difference_as_percent_of_the_mean_size": 5.7, "mean_absolute_difference_in_changes_between_members_as_percent_of_their_mean_size": 0.0}, "RPBE against r²SCAN+rVV10": {"on_each_member's_sign": {"agree": 2, "disagree": 0}, "on_each_pair's_order": {"agree": 1, "disagree": 0}, "mean_difference": 0.0, "mean_absolute_difference_as_percent_of_the_mean_size": 17.1, "mean_absolute_difference_in_changes_between_members_as_percent_of_their_mean_size": 46.2}}}, {"quantity": "the reaction energy of the ligand's uptake, to the lowest adsorbed product found, in eV", "methods_and_checks": ["Plane-wave PAW DFT on slabs in the DFT code, with no zero-point terms. A learned potential proposed the structures, r²SCAN+rVV10 converged them, and any other method is a single point on those. This sort of step hasn't been checked against measurements. In a related check of 14 measured bonds of H, O, Cl and I atoms to metals, r²SCAN+rVV10 overbound by a mean 12% (28% in the four with a halogen), where RPBE erred by 5%. RPBE has no dispersion term, so can put a state that dispersion binds, as it does a large adsorbed molecule, far too high. The methods' agreement is therefore also counted without it."], "members": [{"member": "0", "note": "Its own record lists a doubt.", "r²SCAN+rVV10": -0.17, "rev-vdW-DF2": -0.21, "RPBE": -0.5}, {"member": "1", "note": "Its own record lists a doubt. It counts from a form of the surface 0.11 eV below the prepared one. One of its adsorbed product's ligands still sits in a hollow of the terrace.", "r²SCAN+rVV10": -0.28, "rev-vdW-DF2": -0.15, "RPBE": 0.08}], "agreement": {"margin": 0.03, "all methods but RPBE": {"on_each_member's_sign": {"agree": 2, "disagree": 0}, "on_each_pair's_order": {"agree": 0, "disagree": 1}}, "all methods": {"on_each_member's_sign": {"agree": 1, "disagree": 1}, "on_each_pair's_order": {"agree": 0, "disagree": 1}}, "rev-vdW-DF2 against r²SCAN+rVV10": {"on_each_member's_sign": {"agree": 2, "disagree": 0}, "on_each_pair's_order": {"agree": 0, "disagree": 1}, "mean_difference": 0.045, "mean_absolute_difference_as_percent_of_the_mean_size": 37.8, "mean_absolute_difference_in_changes_between_members_as_percent_of_their_mean_size": 154.5}, "RPBE against r²SCAN+rVV10": {"on_each_member's_sign": {"agree": 1, "disagree": 1}, "on_each_pair's_order": {"agree": 0, "disagree": 1}, "mean_difference": 0.015, "mean_absolute_difference_as_percent_of_the_mean_size": 153.3, "mean_absolute_difference_in_changes_between_members_as_percent_of_their_mean_size": 627.3}}}, {"quantity": "the desorption energy of the lowest adsorbed product found, in eV", "methods_and_checks": ["Plane-wave PAW DFT on slabs in the DFT code, with no zero-point terms. A learned potential proposed the structures, r²SCAN+rVV10 converged them, and any other method is a single point on those. This sort of step hasn't been checked against measurements. In a related check of 14 measured bonds of H, O, Cl and I atoms to metals, r²SCAN+rVV10 overbound by a mean 12% (28% in the four with a halogen), where RPBE erred by 5%. RPBE has no dispersion term, so can put a state that dispersion binds, as it does a large adsorbed molecule, far too high. The methods' agreement is therefore also counted without it."], "members": [{"member": "0", "note": "Its own record lists a doubt.", "r²SCAN+rVV10": 4.58, "rev-vdW-DF2": 4.64, "RPBE": 2.64}, {"member": "1", "note": "Its own record lists a doubt. One of its adsorbed product's ligands still sits in a hollow of the terrace.", "r²SCAN+rVV10": 4.86, "rev-vdW-DF2": 4.36, "RPBE": 1.8}], "agreement": {"margin": 0.03, "all methods but RPBE": {"on_each_member's_sign": {"agree": 2, "disagree": 0}, "on_each_pair's_order": {"agree": 0, "disagree": 1}}, "all methods": {"on_each_member's_sign": {"agree": 2, "disagree": 0}, "on_each_pair's_order": {"agree": 0, "disagree": 1}}, "rev-vdW-DF2 against r²SCAN+rVV10": {"on_each_member's_sign": {"agree": 2, "disagree": 0}, "on_each_pair's_order": {"agree": 0, "disagree": 1}, "mean_difference": -0.22, "mean_absolute_difference_as_percent_of_the_mean_size": 5.9, "mean_absolute_difference_in_changes_between_members_as_percent_of_their_mean_size": 200.0}, "RPBE against r²SCAN+rVV10": {"on_each_member's_sign": {"agree": 2, "disagree": 0}, "on_each_pair's_order": {"agree": 0, "disagree": 1}, "mean_difference": -2.5, "mean_absolute_difference_as_percent_of_the_mean_size": 53.0, "mean_absolute_difference_in_changes_between_members_as_percent_of_their_mean_size": 400.0}}}, {"quantity": "the reaction energy, to the product in the gas, in eV", "methods_and_checks": ["Plane-wave PAW DFT on slabs in the DFT code, with no zero-point terms. A learned potential proposed the structures, r²SCAN+rVV10 converged them, and any other method is a single point on those. This sort of step hasn't been checked against measurements. In a related check of 14 measured bonds of H, O, Cl and I atoms to metals, r²SCAN+rVV10 overbound by a mean 12% (28% in the four with a halogen), where RPBE erred by 5%. RPBE has no dispersion term, so can put a state that dispersion binds, as it does a large adsorbed molecule, far too high. The methods' agreement is therefore also counted without it."], "members": [{"member": "0", "note": "Its own record lists a doubt.", "r²SCAN+rVV10": 4.41, "rev-vdW-DF2": 4.43, "RPBE": 2.14}, {"member": "1", "note": "Its own record lists a doubt. It counts from a form of the surface 0.11 eV below the prepared one. One of its adsorbed product's ligands still sits in a hollow of the terrace.", "r²SCAN+rVV10": 4.59, "rev-vdW-DF2": 4.21, "RPBE": 1.88}], "agreement": {"margin": 0.03, "all methods but RPBE": {"on_each_member's_sign": {"agree": 2, "disagree": 0}, "on_each_pair's_order": {"agree": 0, "disagree": 1}}, "all methods": {"on_each_member's_sign": {"agree": 2, "disagree": 0}, "on_each_pair's_order": {"agree": 0, "disagree": 1}}, "rev-vdW-DF2 against r²SCAN+rVV10": {"on_each_member's_sign": {"agree": 2, "disagree": 0}, "on_each_pair's_order": {"agree": 0, "disagree": 1}, "mean_difference": -0.18, "mean_absolute_difference_as_percent_of_the_mean_size": 4.4, "mean_absolute_difference_in_changes_between_members_as_percent_of_their_mean_size": 222.2}, "RPBE against r²SCAN+rVV10": {"on_each_member's_sign": {"agree": 2, "disagree": 0}, "on_each_pair's_order": {"agree": 0, "disagree": 1}, "mean_difference": -2.49, "mean_absolute_difference_as_percent_of_the_mean_size": 55.3, "mean_absolute_difference_in_changes_between_members_as_percent_of_their_mean_size": 244.4}}}]}